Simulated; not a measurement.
{"formula": "La3S5", "space_group": "P6_3/mcm", "property": "electric field gradients and quadrupole couplings", "method": {"name": "r²SCAN", "program": "dft", "known_error": "In our tests on 74 crystals, 83 quadrupole couplings of various elements lay typically 10% from the measured ones, and within 25% four times in five, though small ones can be far off."}, "notes": ["The gradients are for atoms at rest. Vzz is the tensor's principal value of largest size. A coupling is the size of eQVzz/h, for the isotope's tabulated quadrupole moment Q (Stone, IAEA, INDC(NDS)-0833, 2021). A site's number counts its element's sites in the structure's order."], "caution": "Some of these results are doubtful; see the notes after them.", "values": {"sites": {"La": {"Vzz_1e21_V_per_m2": -4.05, "asymmetry": 0.57, "Vzz_axis": "at right angles to c", "isotope": "139La", "quadrupole_coupling_size_MHz": 20.2, "highest_NQR_line_MHz": 4.17}, "S1": {"Vzz_1e21_V_per_m2": 12.9, "asymmetry": 0.0, "isotope": "33S", "quadrupole_coupling_size_MHz": 21.7, "highest_NQR_line_MHz": 10.8}, "S2": {"Vzz_1e21_V_per_m2": -2.24, "asymmetry": 0.73, "isotope": "33S", "quadrupole_coupling_size_MHz": 3.75, "highest_NQR_line_MHz": 2.04}}}, "structure": {"cell": {"a": 8.747, "c": 5.788}, "sites": [["La", "6g", 0.362, 0, 0.25], ["S", "4d", "1/3", "2/3", 0], ["S", "6g", 0.7188, 0, 0.25]], "relaxed_in": "r²SCAN", "starting_structure": "a calculated one from the Alexandria database"}, "ground_state": {"method": "r²SCAN", "program": "dft", "energy_above_hull_meV_per_atom": 69, "magnetic_order": "none"}, "notes_on_the_results": {"notes": ["At S1 and S2, a coarser mesh of k-points may change the gradient by up to a quarter, or by 0.04 × 10²¹ V/m² where it is small."]}, "run_times": {"this_property": ["r²SCAN single point with electric field gradients (16 atoms, 704 k-points): 13 s on 16 vCPUs (Intel Xeon).", "r²SCAN single point with electric field gradients (16 atoms, 324 k-points): 33 s on 4 vCPUs (AMD EPYC).", "Together these used 5.7 vCPU-minutes."]}}